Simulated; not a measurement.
{"formula": "C17H17N3OS", "space_group": "P-1", "property": "band gap", "method": {"name": "HSE06, without phonons or spin–orbit coupling, but for the values that name the coupling", "program": "dft", "known_error": ""}, "notes": ["Coordinates of k are in the reciprocal axes of the conventional cell."], "structure": {"cell": {"a": 6.882, "b": 8.428, "c": 13.397, "alpha": 104.53, "beta": 95.65, "gamma": 102.15}, "sites": [["C", "2i", -0.0039, 0.3684, 0.0879], ["C", "2i", 0.0293, 0.8011, 0.9152], ["C", "2i", 0.0982, 0.1536, 0.154], ["C", "2i", 0.1451, 0.4924, 0.1603], ["C", "2i", 0.1736, 0.3355, 0.4821], ["C", "2i", 0.1937, 0.1215, 0.713], ["C", "2i", 0.2229, 0.2125, 0.8194], ["C", "2i", 0.2468, 0.2759, 0.2276], ["C", "2i", 0.268, 0.4455, 0.2312], ["C", "2i", 0.2933, 0.5386, 0.7071], ["C", "2i", 0.3379, 0.6932, 0.3851], ["C", "2i", 0.3365, 0.0309, 0.6896], ["C", "2i", 0.3499, 0.9276, 0.5891], ["C", "2i", 0.3682, 0.3508, 0.5457], ["C", "2i", 0.3863, 0.192, 0.8779], ["C", "2i", 0.4632, 0.2716, 0.9912], ["C", "2i", 0.4865, 0.7394, 0.4776], ["H", "2i", 0.1004, 0.5953, 0.9668], ["H", "2i", 0.0711, 0.1217, 0.6557], ["H", "2i", 0.0797, 0.0222, 0.1524], ["H", "2i", 0.0494, 0.3083, 0.5251], ["H", "2i", 0.1462, 0.8977, 0.9715], ["H", "2i", 0.1263, 0.2907, 0.853], ["H", "2i", 0.1675, 0.6249, 0.1642], ["H", "2i", 0.151, 0.2335, 0.4106], ["H", "2i", 0.1685, 0.4527, 0.4618], ["H", "2i", 0.298, 0.6632, 0.6959], ["H", "2i", 0.1393, 0.4607, 0.6872], ["H", "2i", 0.2373, 0.925, 0.5249], ["H", "2i", 0.3422, 0.2402, 0.2832], ["H", "2i", 0.3444, 0.3144, 0.0303], ["H", "2i", 0.3481, 0.5531, 0.7886], ["H", "2i", 0.4111, 0.6178, -0.0035], ["H", "2i", 0.5158, 0.185, 0.0297], ["O", "2i", 0.177, 0.7321, 0.3681], ["N", "2i", 0.4053, 0.5751, 0.3099], ["N", "2i", 0.4223, 0.4554, 0.6434], ["N", "2i", 0.4859, 0.8426, 0.5749], ["S", "2i", 0.4941, 0.9413, 0.1989]], "relaxed_in": "r²SCAN+rVV10", "starting_structure": "a measured one from the Crystallography Open Database"}, "values": {"band_gap_eV": 2.97, "gap_type": "indirect", "valence_top_at": "zone-boundary point k = (0.5, 0, −0.5)", "conduction_bottom_at": "zone-boundary point k = (0.5, −0.5, 0)", "least_direct_gap_eV": 3.0, "least_direct_gap_at": "zone-boundary point k = (0.5, −0.5, 0)", "band_gap_with_spin_orbit_eV": 2.97}, "ground_state": {"method": "r²SCAN+rVV10", "program": "dft", "energy_above_hull_meV_per_atom": 219, "band_gap_eV": 2.26, "magnetic_order": "none"}, "notes_on_the_results": {"notes": ["Spin–orbit coupling doesn't change the gap in r²SCAN on this structure, and so is taken not to change HSE06's.", "The remaining notes are on the crystal's structure and ground state.", "Its volume ends 9% smaller than in the measured structure from which it began. The calculation leaves out thermal and zero-point expansion."]}, "run_times": {"this_property": ["HSE06 single point with band energies (78 atoms, 12 k-points, bands at 7 k-points): 48 s on 32 vCPUs (Intel Xeon).", "r²SCAN single point, 2 runs (78 atoms): 11 s (18 k-points) and 41 s (64 k-points) on 16 vCPUs (Intel Xeon).", "r²SCAN single point with band energies, 2 runs (78 atoms, 18 k-points): 22 s (bands at 53 k-points) and 54 s (bands at 94 k-points) on 16 vCPUs (Intel Xeon).", "r²SCAN+SOC single point with band energies (78 atoms, 18 k-points, with a search for the band edges over many further k-points): 64 s on 16 vCPUs (Intel Xeon).", "Together these used 77 vCPU-minutes.", "Of these, the runs added for a study of the band edges with spin–orbit coupling (methods run: r²SCAN, r²SCAN+SOC) used 51 vCPU-minutes.", "A calculation may also rest on runs that weren't added for it."]}}